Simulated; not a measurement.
{"formula": "Na6Sn2Se7", "space_group": "C2/c", "property": "relaxed structure and formation energy", "method": {"name": "r²SCAN+rVV10", "program": "dft"}, "notes": ["A learned potential took the relaxation's first steps, and DFT finished it. No distortion of lower symmetry was looked for, except any that an order of spins or orbitals brings, so the crystal may be unstable against one.", "The values with spin–orbit coupling rest on a further run, with no atom moved. All the others leave it out.", "The hull is built from a list of measured and predicted phases of these elements, in the same method. Most of those were relaxed by a learned potential and then loosely by DFT, which in a few left the potential's cell as it was.", "A label such as Na1 counts that element's sites, in the structure's order.", "The formation energy is relative to bcc Na, grey Sn and trigonal Se.", "Our list of phases has no other structure of this formula, so none was compared.", "The gap in r²SCAN+rVV10 is typically 20 to 30% too narrow, by our tests."], "values": {"formation_energy_eV_per_atom": -1.014, "energy_above_hull_meV_per_atom": 17, "cohesive_energy_eV_per_atom": 3.19, "band_gap_eV": 1.94, "gap_is_direct": true, "least_direct_gap_eV": 1.94, "density_g_per_cm3": 3.75, "volume_Å3_per_atom": 27.41, "magnetic_order": "none", "formation_energy_with_spin_orbit_eV_per_atom": -1.012, "band_gap_with_spin_orbit_eV": 1.89, "least_direct_gap_with_spin_orbit_eV": 1.89, "dimensions_of_bonding": 3, "is_polar": false, "nearest_neighbours_Å": {"Sn–Se": 2.5, "Na–Se": 2.86}, "neighbours": {"Na1": "6 Se (2 at 2.91, 2 at 3.08 and 2 at 3.15 Å) [NaSe₆ octahedron, angles 87 to 93°]", "Na2": "4 Se (2 at 2.86 and 2 at 2.91 Å) [NaSe₄, with angles of 75, 98, 106 and 144°]", "Na3 and Na4": "6 Se at 2.98 to 3.42 Å", "Sn": "4 Se at 2.50 to 2.57 Å [SnSe₄ tetrahedron, angles 95 to 116°]", "Se1": "2 Sn at 2.57 Å (107° apart) and 4 Na (2 at 3.40 and 2 at 3.42 Å)", "Se2, Se3 and Se4": "1 Sn at 2.50 to 2.52 Å and 5 Na at 2.86 to 3.39 Å"}, "shortest_distances_of_other_pairs_Å": {"Na–Sn": 3.54, "Na–Na": 3.85}, "lowest_mixture_of_other_formulas": [{"formula": "Na4SnSe4", "space_group": "P-42_1c", "share_of_atoms": 0.6, "formation_energy_eV_per_atom": -1.085, "structure_is_from": "the Materials Project"}, {"formula": "Na2SnSe3", "space_group": "C2/c", "share_of_atoms": 0.4, "formation_energy_eV_per_atom": -0.949, "structure_is_by_analogy": true}], "energy_above_that_mixture_meV_per_atom": 17}, "measured": ["Measured at an unlisted temperature: a = 9.710 Å, b = 11.193 Å, c = 16.064 Å and β = 105.10° (Zeitschrift für Kristallographie 203, 297, 1993; COD 8104479). The relaxed volume is 2.4% smaller. In the measured cell, the relaxed fractional coordinates put every atom within 0.06 Å of its measured place.", "Measured on Na6Sn2Se7 (monoclinic): density 3.71 g/cm³ (single crystal, experimental density).", "Measured: volume 28.09 Å³/atom (diffraction)."], "structure": {"cell": {"a": 9.584, "b": 11.175, "c": 15.904, "beta": 105.11}, "sites": [["Na", "4a", 0, 0, 0], ["Na", "4e", 0, 0.0724, 0.25], ["Na", "8f", 0.1095, 0.356, 0.5745], ["Na", "8f", 0.2216, 0.23, 0.8611], ["Sn", "8f", 0.1594, 0.4129, 0.3656], ["Se", "4e", 0, 0.5498, 0.25], ["Se", "8f", 0.0413, 0.2257, 0.3983], ["Se", "8f", 0.1145, 0.1343, 0.6791], ["Se", "8f", 0.2009, 0.4325, 0.9853]], "relaxed_in": "r²SCAN+rVV10", "before_relaxation": {"source": "a measured one from the Crystallography Open Database", "space_group": "C2/c", "cell": {"a": 9.71, "b": 11.193, "c": 16.064, "beta": 105.1}, "sites": [["Na", "4a", 0, 0, 0], ["Na", "4e", 0, 0.072, 0.25], ["Na", "8f", 0.1073, 0.3559, 0.5734], ["Na", "8f", 0.2247, 0.228, 0.8607], ["Sn", "8f", 0.1593, 0.4137, 0.3636], ["Se", "4e", 0, 0.5478, 0.25], ["Se", "8f", 0.0434, 0.2285, 0.3969], ["Se", "8f", 0.1186, 0.1338, 0.6802], ["Se", "8f", 0.2022, 0.4337, 0.9821]]}}, "notes_on_the_results": {"notes": ["Through its 4 to 6 Se, each Na shares faces with 0 to 2 Na, edges with 4 to 10 Na and 0 to 3 Sn, and corners with 4 to 8 Na (Na–Se–Na 82 to 173°) and 1 to 5 Sn. Through its 4 Se, Sn shares edges with 5 Na, and corners with 9 Na and 1 Sn (Sn–Se–Sn 107°).", "The relaxed crystal is itself among the listed phases, one from the Materials Project, and the Materials Project or the COD lists a sample in its space group.", "No moments survive from a start with parallel spins.", "The band gap is direct, at Γ."], "on_the_method": {"known_error": "On compounds with a large volume per atom in our tests, it missed measured formation enthalpies by 0.06 eV per atom and volumes by 1.7% on average. Its competing phases and elements may have used any of our builds. Put on one zero, their energies agreed within 0.13 meV per atom in nine of ten, but about one magnetic run in fifty ended in another state."}}, "run_times": {"relaxation_and_ground_state": ["r²SCAN+rVV10 single point, 3 runs (30 atoms): from 32 s (9 k-points) to 1.7 min (48 k-points) on 4 vCPUs (Intel Xeon), summing to 3.0 min.", "r²SCAN+rVV10 relaxation (30 atoms, 12 k-points, 6 steps): 1.7 min on 4 vCPUs (Intel Xeon Platinum 8375C).", "r²SCAN+rVV10 single point with band energies, 2 runs (30 atoms, 12 k-points): 26 s (bands at 5 k-points) and 89 s (bands at 58 k-points) on 4 vCPUs (Intel Xeon 6975P-C).", "r²SCAN+rVV10+SOC single point with band energies (30 atoms, 9 k-points, bands at 10 k-points): 4 s on one H100 GPU.", "Together these used 26 vCPU-minutes and 4 s of an H100."]}}